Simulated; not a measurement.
{"material": "amorphous In₁₂Te₇₁S₁₁Se₆", "nominal_atomic_percent": {"In": 12.0, "S": 11.0, "Se": 6.0, "Te": 71.0}, "how_its_cells_were_made": "A learned potential (a NEP) cooled 6 melts of about 100 atoms (starting temperature 1200 K) at 0.7 K/ps, under 0.3 GPa, and another, PET-MAD, annealed them. VASP, in r²SCAN+rVV10 without spin, then relaxed each glass's atoms and volume at 0 K. The melts were cooled under a load, which was chosen to bring six trial glasses near their measured densities. So fast a quench leaves more disorder than a real glass has, and the composition may really crystallise or unmix.", "caution": "Some of these results are doubtful; see the notes after them.", "cell": "Number 2 of 6. One cell's values scatter about the glass's.", "atoms_in_the_cell": {"In": 12, "S": 11, "Se": 6, "Te": 71}, "structure": {"method": "A learned potential's quench, last relaxed in r²SCAN+rVV10 by our DFT code.", "cubic_cell_side_angstrom": 14.939, "positions_angstrom": {"In": [[7.93, 1.19, 7.78], [6.09, 2.38, 10.89], [7.18, 5.71, 12.87], [9.57, 0.63, 10.9], [5.46, 6.87, 0.85], [7.81, 11.52, 13.12], [9.02, 4.14, 9.56], [8.8, 8.33, 14.64], [8.2, 12.61, 8.96], [5.41, 6.4, 9.8], [8.77, 4.85, 1.08], [8.71, 9.1, 10.39]], "S": [[7.28, 14.85, 9.92], [9.23, 13.99, 6.9], [9.67, 9.79, 12.58], [5.15, 4.69, 11.62], [0.11, 12.1, 2.61], [6.43, 4.64, 0.15], [9.6, 6.05, 13.88], [6.42, 8.07, 13.82], [7.82, 6.74, 10.53], [10.19, 2.0, 8.77], [6.73, 3.32, 8.59]], "Se": [[11.4, 14.17, 3.53], [8.47, 3.03, 11.95], [5.47, 6.28, 7.21], [6.71, 11.01, 10.72], [8.84, 14.02, 13.22], [6.05, 0.4, 6.05]], "Te": [[5.89, 12.91, 6.64], [2.89, 3.17, 6.03], [13.77, 9.09, 11.07], [2.35, 12.93, 2.42], [14.38, 14.75, 0.36], [11.78, 9.53, 7.03], [9.01, 7.17, 2.65], [3.05, 4.0, 14.5], [3.47, 13.57, 9.04], [11.54, 14.06, 7.67], [0.13, 6.0, 12.53], [14.68, 8.65, 7.05], [3.79, 10.57, 11.78], [2.91, 11.32, 5.49], [2.73, 6.66, 0.39], [10.74, 12.88, 10.34], [5.84, 2.03, 2.46], [2.3, 4.98, 10.08], [5.76, 8.85, 7.3], [14.59, 0.2, 8.89], [3.66, 10.12, 0.87], [8.77, 10.83, 1.01], [12.85, 6.63, 4.58], [3.14, 7.31, 4.87], [1.33, 13.49, 7.23], [9.35, 5.76, 7.16], [11.95, 11.92, 5.38], [9.19, 2.37, 2.31], [2.71, 0.17, 4.24], [12.53, 5.56, 2.03], [1.85, 1.83, 11.48], [5.98, 3.98, 4.55], [14.75, 0.52, 4.61], [4.98, 0.88, 13.09], [11.92, 4.92, 6.5], [14.9, 10.7, 8.99], [7.88, 11.74, 4.75], [0.05, 5.3, 8.53], [1.66, 14.23, 12.41], [7.32, 0.77, 14.52], [6.31, 7.56, 3.44], [13.19, 3.55, 9.69], [12.26, 1.12, 12.22], [5.61, 13.35, 1.87], [0.24, 10.45, 4.58], [1.11, 10.74, 12.7], [3.06, 2.0, 2.02], [12.09, 9.89, 3.15], [8.23, 13.81, 3.0], [11.66, 7.72, 9.59], [8.79, 3.58, 4.96], [13.23, 7.6, 13.92], [12.29, 1.37, 1.38], [11.6, 10.91, 0.65], [11.98, 13.89, 14.14], [3.16, 7.83, 10.75], [1.54, 8.33, 2.87], [5.75, 10.55, 2.86], [2.76, 4.71, 3.72], [0.26, 3.7, 14.08], [8.91, 10.04, 7.73], [14.87, 9.55, 0.08], [11.5, 5.29, 11.14], [3.24, 9.89, 7.93], [0.16, 2.71, 6.47], [11.84, 3.28, 13.88], [4.99, 12.02, 14.18], [14.3, 13.31, 10.94], [11.81, 0.98, 5.3], [3.57, 1.37, 9.14], [13.84, 3.19, 2.86]]}}, "density": {"method": "The volume that VASP's r²SCAN+rVV10 gave after the learned potential's quench.", "known_error": "It was about 4% under the measured density in 32 chalcogenide glasses and films.", "g_per_cm3": 5.61}, "thermal_conductivity": {"method": "Calculated by the harmonic theory of Allen and Feldman, in r²SCAN+rVV10 without spin, by our plane-wave PAW DFT code. That relaxed the cell's atoms again at its volume, to 0.003 eV/Å, and found its force constants by perturbation theory, at 300 eV and Γ. They were interpolated to 4×4×4 wavevectors. The long-ranged forces of the Born charges are left out in this cell, where the filled and empty levels at that k-point, which may be a defect's, lie within 0.5 eV, and the levels there are smeared by 0.05 eV. A mode's diffusivity sums its couplings to the others by the heat flux, and we gave that sum's delta function a Gaussian's standard deviation of 0.29 meV, which is four spacings of the lower half of the modes. The modes have Bose–Einstein statistics, and the structure is frozen at every temperature. Anharmonicity, the long free paths of sound waves, any electrons' heat and a film's interfaces are left out.", "known_error": "It usually reads low, and it failed its check on changes. For about 35 chalcogenide glasses and films at room temperature, it gave a median of about 0.75 of the measured value, and 0.6 to 1.15 for eight in ten. Most bulk selenides read about 0.7, as did Ge₂Sb₂Te₅, the best-measured film, while one laboratory's films and two Te-rich glasses mostly read high. It followed the changes among bulk Ge–Ga–Se glasses, but among like tellurides it did worse than assuming none. Other temperatures are unchecked, and many such glasses soften or crystallise below 600 K.", "at_300_k_w_per_m_k": 0.148, "along_x_y_and_z_at_300_k_w_per_m_k": [0.13, 0.163, 0.15], "by_temperature_w_per_m_k": {"100 K": 0.139, "150 K": 0.144, "200 K": 0.146, "250 K": 0.147, "300 K": 0.148, "400 K": 0.148, "500 K": 0.148, "600 K": 0.149}}, "notes_on_the_results": {"caution": ["Some or all of this glass's cells have partly unmixed, into domains about as wide as a cell. So the values can depend on the cell's size, and needn't be a uniform glass's. "]}, "run_times": ["r²SCAN+rVV10 relaxation, perturbation theory and Allen–Feldman sums in our DFT code (100 atoms): 3,169 s on 16 vCPUs (AMD EPYC)."]}